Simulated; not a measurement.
{"formula": "RbTlCuCl4", "space_group": "P2_1/m", "property": "magnetic ordering temperature, exchange couplings and magnons", "method": {"name": "r²SCAN+U+rVV10 (U = 3 eV on Cu) fit to collinear orders' energies, with a classical Monte Carlo", "program": "The DFT code and UppASD 6.0.2", "known_error": "Our tests had too few crystals with such spins to give its error."}, "notes": ["These values belong to the calculated collinear order, which may well not be the real one, and another order would have others.", "The couplings are from the energies of collinear orders, with the relaxed crystal held. 21 runs were made, in cells of up to 28 atoms. The k-meshes have 24 to 48 points.", "Without a U, this fit gave KCuF₃ five times its measured temperature, so with spins on Cu its temperatures may be far too high.", "The model leaves out anisotropy, which can hold a collinear order against a small gain.", "The Curie–Weiss temperature is much rougher than an ordering temperature, and can have the wrong sign where couplings compete.", "A coupling's neighbours are the number of such pairs that an atom of its first site has, on average.", "With the same couplings, quantum spins S would have mean-field and Curie–Weiss temperatures (S + 1)/S times as large as these classical ones.", "With a U the couplings and magnons may still be too strong. Classical spins order too low, which can hide that in the temperature.", "The values leave out spin–orbit coupling.", "The remaining notes are on the crystal's structure and ground state.", "In our tests on five chlorides and bromides, the gap in r²SCAN with a U was up to 1.5 eV too narrow.", "r²SCAN+U+rVV10 can choose the wrong magnetic order, or give one to a crystal that really has none.", "Where Cu is beyond divalent, the gap and the moments can be false: r²SCAN with a U gave both to LaCuO₃, whose films are paramagnetic metals (Wang et al., arXiv:2504.07369, 2025)."], "caution": "Some of these results are doubtful; see the notes after them.", "structure": {"cell": {"a": 6.526, "b": 7.138, "c": 9.162, "beta": 111.6}, "sites": [["Rb", "2e", 0.2026, 0.25, 0.0496], ["Tl", "2e", 0.2819, 0.25, 0.5732], ["Cu", "2e", 0.7783, 0.25, 0.2105], ["Cl", "2e", 0.619, 0.25, 0.385], ["Cl", "2e", 0.6532, 0.25, 0.9482], ["Cl", "4f", 0.0096, 0.0103, 0.7265]], "relaxed_in": "r²SCAN+U+rVV10 (U = 3 eV on Cu)", "starting_structure": "a calculated one from the Alexandria database"}, "values": {"neel_temperature_K": null, "mean_field_temperature_K": null, "curie_weiss_temperature_K": -1.2, "model_keeps_the_order": false, "magnon_bandwidth_meV": null, "mean_spins_with_what_they_induce_μB": {"Cu": 1.0}, "chief_couplings": [{"pair": "Cu–Cu", "distance_Å": 5.52, "neighbours": 2, "spins": "opposed", "J_meV": 0.07}, {"pair": "Cu–Cu", "distance_Å": 6.16, "neighbours": 2, "spins": "opposed", "J_meV": 0.02}, {"pair": "Cu–Cu", "distance_Å": 6.65, "neighbours": 2, "spins": "parallel", "J_meV": 0.07}, {"pair": "Cu–Cu", "distance_Å": 7.14, "neighbours": 2, "spins": "parallel", "J_meV": -0.06}, {"pair": "Cu–Cu", "distance_Å": 8.26, "neighbours": 2, "spins": "parallel", "J_meV": 0.14}, {"pair": "Cu–Cu", "distance_Å": 9.08, "neighbours": 2, "spins": "parallel", "J_meV": 0.07}, {"pair": "Cu–Cu", "distance_Å": 9.16, "neighbours": 2, "spins": "opposed", "J_meV": -0.47}]}, "ground_state": {"method": "r²SCAN+U+rVV10", "program": "dft", "energy_above_hull_meV_per_atom": 54, "magnetic_order": "antiferromagnetic", "kind_of_order_is_decided_in_this_method": false}, "notes_on_the_results": {"notes": ["Some of its fitted couplings may be false, so none of these values can be relied on.", "They are fitted to E = −Σ J e·e over pairs of unit vectors, so a positive J favours parallel spins. There are 8 couplings, out to 9.2 Å, which take in those of longer bonds. Of the couplings, 1 is too small to tell from none, and taken as none. The fit misses the energies by 0.01 meV per spin, where those energies span 1.4 meV per spin.", "All of one atom's couplings add up to: Cu +1.22 meV. In such a sum each counts as positive where it favours this order. In the model, parallel spins lie 0.76 meV per spin above this order, with the structure held.", "Cooled in UppASD, the model ends in a spiral or canted state, 0.02 meV per spin below this order. That gain is 3.8% of the cooled state's energy. In that state the Cu–Cu pairs at 7.14 Å that are parallel in this order have a mean cosine of −0.50, and the Cu–Cu pairs at 8.26 Å that are parallel in this order have a mean cosine of +0.50.", "In a classical Monte Carlo (UppASD) the cooled state orders at 2.6 K, against 4.9 K in mean field. Since that state isn't the collinear order that was calculated, neither of its temperatures is given as a value. The order's stiffness depends on distant couplings, which stand in for all longer ones, so the Monte Carlo's figure is rough.", "The fit has strong couplings of opposite signs at about 9.1 Å. They may stand in for a longer bond that it lacks, in which case its ordering temperature and magnons may be far off.", "The remaining notes are on the crystal's structure and ground state.", "The magnetic order is undecided, since the lowest states are too close to rank with confidence.", "The gap depends on the order: in r²SCAN+U+rVV10 and on the same k-points, another state, with a net moment of 1.0 μB per formula unit, has a gap that is 0.11 eV narrower."]}, "run_times": {"this_property": ["r²SCAN+U+rVV10 single point, 21 runs (spin-polarised): from 20 s to 52 s (both of those: 28 atoms, 24 k-points) on 16 vCPUs (Intel Xeon), summing to 12 min.", "UppASD, classical Heisenberg Monte Carlo temperature scan with the model's ground state (4 spins and 28 couplings per cell, supercells of some thousands of spins): 34 s on 16 vCPUs (AMD EPYC).", "Together these used 3.3 vCPU-hours."]}}